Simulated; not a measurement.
{"formula": "K2CaZr(C2O4)4·8H2O", "space_group": "I-4", "property": "band gap under pressure", "method": {"name": "r²SCAN+rVV10, from cells of slightly less and more volume with the shape and atoms relaxed, at 0 K", "program": "dft", "known_error": "In our tests of r²SCAN on nine mostly stiff crystals without moments, the gap's dE/d ln V was on average 1.0 eV from the measured one and its dE/dP 7 meV per GPa, though a soft crystal's error per GPa can be many times that."}, "notes": ["The remaining notes are on the crystal's structure and ground state.", "The gap in r²SCAN+rVV10 is typically 20 to 30% too narrow, by our tests."], "caution": "Some of these results are doubtful; see the notes after them.", "values": {"gap_slope_with_pressure_meV_per_GPa": 2.1, "gap_slope_with_log_volume_eV": -0.06, "least_direct_gap_slope_with_log_volume_eV": -0.02, "hydrostatic_bulk_modulus_GPa": 31.3}, "structure": {"cell": {"a": 11.294, "c": 8.66}, "sites": [["K", "2a", 0, 0, 0], ["K", "2c", 0, 0.5, 0.25], ["Ca", "2b", 0, 0, 0.5], ["Zr", "2d", 0, 0.5, 0.75], ["H", "8g", 0.0911, 0.2459, 0.2624], ["H", "8g", 0.0917, 0.7413, 0.9906], ["H", "8g", 0.1684, 0.7499, 0.1394], ["H", "8g", 0.1678, 0.2509, 0.1123], ["C", "8g", 0.0015, 0.2782, 0.5465], ["C", "8g", 0.0072, 0.7685, 0.7122], ["O", "8g", 0.0035, 0.2062, 0.4386], ["O", "8g", 0.005, 0.687, 0.8154], ["O", "8g", 0.0066, 0.3899, 0.5367], ["O", "8g", 0.016, 0.8755, 0.7341], ["O", "8g", 0.1469, 0.2951, 0.2057], ["O", "8g", 0.1478, 0.792, 0.044]], "relaxed_in": "r²SCAN+rVV10", "starting_structure": "a measured one from the Crystallography Open Database"}, "ground_state": {"method": "r²SCAN+rVV10", "program": "dft", "energy_above_hull_meV_per_atom": 35, "band_gap_eV": 3.6, "magnetic_order": "none"}, "notes_on_the_results": {"notes": ["With 2% less and more volume (steps of 0.02 in ln V), and the shape and atoms relaxed, the pressure changes by +0.66 and −0.59 GPa, which is a bulk modulus of 31.3 GPa. Each 1% of volume changes a by 0.20% and c by 0.60%.", "The r²SCAN+rVV10 gap changes by +1 meV when squeezed and by −2 meV when stretched, so dE/d ln V is −0.06 eV and dE/dP is 2.1 meV per GPa.", "The least direct gap changes by 0 meV when squeezed and by −1 meV when stretched, so its dE/d ln V is −0.02 eV and its dE/dP is 0.8 meV per GPa.", "Its elastic constants didn't settle whether the structure is mechanically stable, and these results are for it with its symmetry kept.", "A slope of under 1 eV in the volume is within the method's error, so even its sign is unsure."]}, "run_times": {"this_property": ["r²SCAN+rVV10 relaxation in a fixed cell, 5 runs (52 atoms, 96 k-points): from 41 s (4 steps) to 56 s (7 steps) on 16 vCPUs (AMD EPYC), summing to 4.0 min.", "r²SCAN+rVV10 single point with band energies, 3 runs (52 atoms, 3×3×3 k-mesh, bands at 10 k-points): 12 to 14 s each on 16 vCPUs (AMD EPYC), summing to 39 s.", "Together these used 75 vCPU-minutes."]}}